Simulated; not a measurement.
{"formula": "La2Pt", "space_group": "Pnma", "property": "relaxed structure and formation energy", "method": {"name": "r²SCAN", "program": "our DFT code", "known_error": "On alloys and other crystals with few anions or none in our tests, it missed measured formation enthalpies by 0.05 eV per atom and volumes by 1.5% on average. Its competing phases and elements may have used any of our builds. Put on one zero, their energies agreed within 0.13 meV per atom in nine of ten, but about one magnetic run in fifty ended in another state."}, "notes": ["A learned potential took the relaxation's first steps, and DFT finished it. No distortion of lower symmetry was looked for, except any that an order of spins or orbitals brings, so the crystal may be unstable against one.", "The values with spin–orbit coupling rest on a further run, with no atom moved. All the others leave it out. In our tests on six compounds, our DFT code and VASP differed by 0.01 eV per atom on average in the coupling's effect on the formation energy.", "The hull is built from a list of measured and predicted phases of these elements, in the same method. Most of those were relaxed by a learned potential and then loosely by DFT, which in a few left the potential's cell as it was.", "In our tests the cohesive energies of 22 transition metals missed by 0.4 eV per atom on average, and a compound carries its elements' errors in proportion.", "The states at the Fermi level are averaged over about 0.1 eV.", "A label such as La1 counts that element's sites, in the structure's order.", "The formation energy is relative to double hcp La and fcc Pt.", "Our list of phases has no other structure of this formula, so none was compared."], "values": {"formation_energy_eV_per_atom": -0.901, "energy_above_hull_meV_per_atom": 16, "cohesive_energy_eV_per_atom": 5.41, "band_gap_eV": 0.0, "states_at_fermi_level_per_eV_per_atom": 1.01, "unenhanced_sommerfeld_coefficient_mJ_per_K2_per_mol_of_atoms": 2.37, "density_g_per_cm3": 9.04, "volume_Å3_per_atom": 28.94, "magnetic_order": "none", "formation_energy_with_spin_orbit_eV_per_atom": -0.89, "band_gap_with_spin_orbit_eV": 0.0, "states_at_fermi_level_with_spin_orbit_per_eV_per_atom": 0.98, "dimensions_of_bonding": 3, "is_polar": false, "nearest_neighbours_Å": {"La–Pt": 2.87}, "neighbours": {"La1": "3 Pt (1 at 2.87 and 2 at 3.21 Å) and 10 La at 3.52 to 4.13 Å [2 more Pt at 3.98 Å]", "La2": "4 Pt (1 at 2.98, 1 at 3.09 and 2 at 3.13 Å) and 7 La at 3.52 to 3.77 Å", "Pt": "7 La at 2.87 to 3.21 Å"}, "lowest_mixture_of_other_formulas": [{"formula": "La7Pt3", "space_group": "P6_3mc", "share_of_atoms": 0.741, "formation_energy_eV_per_atom": -0.844, "structure_is_from": "the Materials Project"}, {"formula": "La4Pt3", "space_group": "R-3c", "share_of_atoms": 0.259, "formation_energy_eV_per_atom": -1.126, "structure_is_from": "Alexandria"}], "energy_above_that_mixture_meV_per_atom": 16}, "structure": {"cell": {"a": 7.406, "b": 5.092, "c": 9.209}, "sites": [["La", "4c", 0.0025, 0.25, 0.1648], ["La", "4c", 0.3562, 0.25, 0.903], ["Pt", "4c", 0.2583, 0.25, 0.5772]], "relaxed_in": "r²SCAN", "before_relaxation": {"source": "a calculated one from the Open Quantum Materials Database", "space_group": "Pnma", "cell": {"a": 7.408, "b": 5.063, "c": 9.216}, "sites": [["La", "4c", 0.0015, 0.25, 0.1663], ["La", "4c", 0.3542, 0.25, 0.9058], ["Pt", "4c", 0.2591, 0.25, 0.5805]]}}, "notes_on_the_results": {"notes": ["No lower state came from starting with parallel or opposed spins."]}, "run_times": {"relaxation_and_ground_state": ["The learned potential PET-MAD, first guess at the structure, which DFT may not use (12 atoms): 11 s on 4 vCPUs (Intel Xeon).", "Our DFT code, r²SCAN single point, 15 runs (12 atoms): from 16 s (96 k-points, light settings) to 78 s (96 k-points, spin-polarised, light settings) on 4 vCPUs (AMD EPYC), summing to 11 min.", "Our DFT code, r²SCAN single point, 5 runs (12 atoms): from 10 s (280 k-points) to 16 s (96 k-points, spin-polarised, light settings) on 16 vCPUs (AMD EPYC), summing to 66 s.", "Our DFT code, r²SCAN relaxation (12 atoms, 120 k-points, 6 steps): 17 s on 16 vCPUs (AMD EPYC).", "Our DFT code, r²SCAN single point with band energies (12 atoms, 144 k-points, bands at 150 k-points): 19 s on 16 vCPUs (AMD EPYC).", "Our DFT code, r²SCAN single point with density of states (12 atoms, 64 k-points, 512-point k-mesh for the density of states): 13 s on 16 vCPUs (AMD EPYC).", "Our DFT code, r²SCAN+SOC single point with density of states (12 atoms, 64 k-points, 512-point k-mesh for the density of states): 78 s on 16 vCPUs (AMD EPYC).", "Together these used 94 vCPU-minutes."]}}